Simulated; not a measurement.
{"formula": "La3PdAg2In3", "space_group": "P-62m", "property": "surface energy and work function", "of": {"face": "(1 1 -2 0)", "terminations": ["2 In, with PdAg2 at 0.92 Å beneath it as cut", "In, with 2 La at 0.27 Å beneath it as cut"]}, "method": {"name": "r²SCAN on a slab", "program": "dft", "known_error": "In our r²SCAN tests, work functions were 0.2 eV too low on average and up to 0.7 (37 faces of 16 crystals), and five elements' mean surface energies within 21% of measurement; compounds' are untested."}, "notes": ["The surface stress is rough: in our test on one face of a metal, it went from 0.8 to 1.9 N/m with the mesh and the thickness.", "The cut breaks 17.0 La–In (3.51 to 3.52 Å), 6.8 Ag–In (3.01 Å), 6.8 La–Ag (3.22 Å) and 1.7 La–Pd (3.15 Å) bonds per nm², for the two new faces together.", "The slab's two sides differ, so its energy and stress are their means, and any pair of numbers is in the order of the terminations.", "The slab is bare and stoichiometric. A learned potential (PET-OMat) chose its cut and starting positions, from which r²SCAN relaxed it, with its middle held. A reconstruction may have been missed, and no other thickness was tried."], "values": {"mean_surface_energy_J_per_m2": 0.99, "work_function_eV": [4.01, 2.79], "mean_tensile_surface_stress_averaged_over_directions_N_per_m": 0.6, "outer_atoms_move_out_from_slab_middle_A": [{"In": -0.11}, {"In": -0.16}]}, "structure": {"cell": {"a": 7.732, "c": 4.404}, "sites": [["La", "3f", 0.4072, 0, 0], ["Pd", "1a", 0, 0, 0], ["Ag", "2d", "1/3", "2/3", 0.5], ["In", "3g", 0.7619, 0, 0.5]], "relaxed_in": "r²SCAN", "starting_structure": "a calculated one from the Open Quantum Materials Database", "slab": {"atoms": 27, "thickness_A": 11.6, "surface_cell": {"a": 4.4, "b": 13.39, "gamma": 90.0}}}, "ground_state": {"method": "r²SCAN", "program": "dft", "energy_above_hull_meV_per_atom": 29, "magnetic_order": "none"}, "notes_on_the_results": {"notes": ["Another cut of this face gives 1.04 J/m², as the mean of its two sides."]}, "run_times": {"this_property": ["The learned potential PET-OMat, first guess at the structure, which DFT may not use (9 atoms): 10 s on 4 vCPUs (AMD EPYC).", "The learned potential PET-OMat, screening and relaxations of candidate slabs, 4 runs (at most 112 atoms): from 20 s (1 face) to 3.0 min (11 faces) on 16 vCPUs (AMD EPYC), summing to 4.7 min.", "r²SCAN relaxation in a fixed cell, 4 runs (cell with vacuum): from 17 s (27 atoms, 25 k-points, 5 steps) to 3.2 min (54 atoms, 18 k-points, 5 steps) on 16 vCPUs, summing to 5.7 min.", "r²SCAN single point, 5 runs: from 39 s (27 atoms, 49 k-points, cell with vacuum) to 2.9 min (54 atoms, 39 k-points, cell with vacuum) on 16 vCPUs, summing to 7.7 min.", "r²SCAN single point, 3 runs (9 atoms): from 46 s (735 k-points) to 2.6 min (1,105 k-points) on 4 vCPUs (Intel Xeon), summing to 5.6 min.", "Together these used 5.2 vCPU-hours.", "These runs were for 4 cuts of its faces together."]}}